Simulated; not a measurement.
{"formula": "Sc6Ir5Au", "space_group": "Cmmm", "property": "relaxed structure and formation energy", "method": {"name": "r²SCAN", "program": "our DFT code", "known_error": "On alloys and other crystals with few anions or none in our tests, it missed measured formation enthalpies by 0.05 eV per atom and volumes by 1.5% on average. Its competing phases and elements may have used any of our builds. Put on one zero, their energies agreed within 0.13 meV per atom in nine of ten, but about one magnetic run in fifty ended in another state."}, "notes": ["A learned potential took the relaxation's first steps, and DFT finished it. No distortion of lower symmetry was looked for, except any that an order of spins or orbitals brings, so the crystal may be unstable against one.", "The values with spin–orbit coupling rest on a further run, with no atom moved and the spins started along c. All the others leave it out. In our tests on six compounds, our DFT code and VASP differed by 0.01 eV per atom on average in the coupling's effect on the formation energy.", "The hull is built from a list of measured and predicted phases of these elements, in the same method. Most of those were relaxed by a learned potential and then loosely by DFT, which in a few left the potential's cell as it was.", "In our tests the cohesive energies of 22 transition metals missed by 0.4 eV per atom on average, and a compound carries its elements' errors in proportion.", "The states at the Fermi level are averaged over about 0.1 eV.", "A label such as Sc1 counts that element's sites, in the structure's order.", "The formation energy is relative to hcp Sc (ferromagnetic in r²SCAN, unlike the real metal; the moments lower that metal by about 40 meV per Sc atom), fcc Ir and fcc Au.", "Our list of phases has no other structure of this formula, so none was compared."], "caution": "Some of these results are doubtful; see the notes after them.", "values": {"formation_energy_eV_per_atom": -1.047, "energy_above_hull_meV_per_atom": 35, "cohesive_energy_eV_per_atom": 6.31, "band_gap_eV": 0.0, "states_at_fermi_level_per_eV_per_atom": 0.39, "unenhanced_sommerfeld_coefficient_mJ_per_K2_per_mol_of_atoms": 0.92, "density_g_per_cm3": 11.6, "volume_Å3_per_atom": 17.03, "magnetic_order": "ferromagnetic", "kind_of_order_is_decided_in_this_method": false, "net_moment_μB_per_formula_unit": 0.4, "formation_energy_with_spin_orbit_eV_per_atom": -1.036, "band_gap_with_spin_orbit_eV": 0.0, "dimensions_of_bonding": 3, "is_polar": false, "nearest_neighbours_Å": {"Sc–Ir": 2.78, "Sc–Au": 2.83}, "neighbours": {"Sc1": "6 Ir (2 at 2.78, 2 at 2.79 and 2 at 2.83 Å), 2 Au at 2.83 Å and 6 Sc (1 at 3.13, 1 at 3.26 and 4 at 3.29 Å)", "Sc2": "7 Ir at 2.78 to 2.83 Å, 1 Au at 2.84 Å and 6 Sc (1 at 3.17, 3 at 3.21 and 2 at 3.29 Å)", "Ir1": "8 Sc (4 at 2.79 and 4 at 2.83 Å), 2 Au at 3.19 Å and 4 Ir at 3.26 Å", "Ir2": "8 Sc (4 at 2.78 and 4 at 2.80 Å) and 6 Ir (2 at 3.19, 2 at 3.26 and 2 at 3.27 Å)", "Ir3": "8 Sc (2 at 2.78, 4 at 2.81 and 2 at 2.83 Å), 4 Ir (2 at 3.19 and 2 at 3.27 Å) and 2 Au at 3.27 Å", "Au": "8 Sc (4 at 2.83 and 4 at 2.84 Å) and 6 Ir (2 at 3.19 and 4 at 3.27 Å)"}, "lowest_mixture_of_other_formulas": [{"formula": "Sc5Ir4Au", "space_group": "P4/mmm", "share_of_atoms": 0.833, "formation_energy_eV_per_atom": -1.073, "structure_is_from": "Alexandria"}, {"formula": "ScIr", "space_group": "Pm-3m", "share_of_atoms": 0.167, "formation_energy_eV_per_atom": -1.122, "structure_is_from": "the Materials Project"}], "energy_above_that_mixture_meV_per_atom": 35}, "structure": {"cell": {"a": 4.619, "b": 13.857, "c": 6.385}, "sites": [["Sc", "4k", 0, 0, 0.2449], ["Sc", "8n", 0, 0.3306, 0.2486], ["Ir", "2b", 0.5, 0, 0], ["Ir", "4i", 0, 0.1662, 0], ["Ir", "4j", 0, 0.1666, 0.5], ["Au", "2c", 0.5, 0, 0.5]], "relaxed_in": "r²SCAN", "before_relaxation": {"source": "a calculated one from the Alexandria database", "space_group": "Cmmm", "cell": {"a": 4.512, "b": 13.526, "c": 6.802}, "sites": [["Sc", "4k", 0, 0, 0.2408], ["Sc", "8n", 0, 0.3301, 0.2474], ["Ir", "2b", 0.5, 0, 0], ["Ir", "4i", 0, 0.1665, 0], ["Ir", "4j", 0, 0.1663, 0.5], ["Au", "2c", 0.5, 0, 0.5]]}}, "notes_on_the_results": {"notes": ["The magnetic order is undecided, since the lowest states are too close to rank with confidence. DFT often gives a metal weak moments that the real one lacks, so this one's may not be real.", "Its states at the Fermi level have no value with spin–orbit coupling, since the ground state and the further runs with it and without it don't all have the same net moment, which may or may not be the coupling's doing."]}, "run_times": {"relaxation_and_ground_state": ["The learned potential PET-MAD, first guess at the structure, which DFT may not use (12 atoms): 8 s on 4 vCPUs (AMD EPYC).", "Our DFT code, r²SCAN single point, 8 runs (12 atoms): from 15 s (160 k-points, light settings) to 40 s (160 k-points, spin-polarised, light settings) on 4 vCPUs (Intel Xeon), summing to 4.2 min.", "Our DFT code, r²SCAN single point, 11 runs (spin-polarised): from 18 s to 1.7 min (both of those: 24 atoms, 80 k-points, light settings) on 16 vCPUs (Intel Xeon), summing to 7.2 min.", "Our DFT code, r²SCAN relaxation, 3 runs (12 atoms, 4 steps): from 30 s (432 k-points) to 49 s (432 k-points, spin-polarised) on 16 vCPUs (Intel Xeon), summing to 1.9 min.", "Our DFT code, r²SCAN single point with band energies (12 atoms, 432 k-points, bands at 214 k-points, spin-polarised): 41 s on 16 vCPUs (Intel Xeon).", "Our DFT code, r²SCAN single point with density of states, 2 runs (12 atoms, 135 k-points, 1,080-point k-mesh for the density of states, spin-polarised): 17 to 28 s each on 16 vCPUs (Intel Xeon).", "Our DFT code, r²SCAN+SOC single point with density of states (12 atoms, 135 k-points, 1,080-point k-mesh for the density of states): 91 s on 16 vCPUs (Intel Xeon).", "Together these used 3.5 vCPU-hours."]}}